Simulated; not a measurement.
{"formula": "K2NaCrBr6", "space_group": "P2_1/c", "property": "a calculation that gave no result", "of": {"calculation": "magnetocrystalline anisotropy", "settings": {"functional": "r2SCAN", "self-consistent": false}}, "method": {"name": "magnetocrystalline anisotropy, for the crystal as relaxed in r²SCAN+U+rVV10 (U = 1 eV on Cr)", "program": "dft"}, "notes": ["The remaining notes are on the crystal's structure and ground state.", "In our tests on five chlorides and bromides, the gap in r²SCAN with a U was up to 1.5 eV too narrow.", "r²SCAN+U+rVV10 can choose the wrong magnetic order, or give one to a crystal that really has none."], "caution": "The crystal's structure or ground state is in some doubt; see the notes after the results.", "structure": {"cell": {"a": 7.263, "b": 7.585, "c": 12.786, "beta": 124.81}, "sites": [["K", "4e", 0.2764, 0.0746, 0.7516], ["Na", "2a", 0, 0, 0], ["Cr", "2d", 0.5, 0, 0.5], ["Br", "4e", 0.1827, 0.009, 0.267], ["Br", "4e", 0.2556, 0.6802, 0.0424], ["Br", "4e", 0.3623, 0.2174, 0.0392]], "relaxed_in": "r²SCAN+U+rVV10 (U = 1 eV on Cr)", "starting_structure": "a calculated one from the Alexandria database"}, "ground_state": {"method": "r²SCAN+U+rVV10", "program": "dft", "energy_above_hull_meV_per_atom": 4, "magnetic_order": "ferromagnetic", "kind_of_order_is_decided_in_this_method": false}, "notes_on_the_results": {"notes": ["The anisotropy is not settled, since second variation comes out unstable, and self-consistent runs alone aren't made for an order of so low a symmetry. The finest k-mesh has 24 points, with a smearing of 0.05 eV. An unstable response may be the method's fault, or the calculated collinear order may be no minimum.", "The remaining notes are on the crystal's structure and ground state.", "The magnetic order is undecided, since the lowest states are too close to rank with confidence. The spins lie 7.3 Å or more apart and hardly couple, so they would be paramagnetic at all but the lowest temperatures."]}, "run_times": {"this_calculation": ["r²SCAN single point with force-theorem magnetic anisotropy, stopped by an error, 3 runs (20 atoms, 24 k-points, spin-polarised): 82 s to 2.1 min each on 16 vCPUs (Intel Xeon), summing to 5.0 min.", "r²SCAN single point (20 atoms, 24 k-points, spin-polarised): 32 s on 16 vCPUs (Intel Xeon).", "pymatgen, Ewald sums of magnetic dipoles: 2 s on 4 vCPUs (AMD EPYC).", "Together these used 89 vCPU-minutes."]}}